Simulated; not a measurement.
{"formula": "NbNi6In", "space_group": "P4/mmm", "property": "electric field gradients and quadrupole couplings", "method": {"name": "r²SCAN", "program": "our DFT code", "known_error": "In our tests on 74 crystals, 83 quadrupole couplings of various elements lay typically 10% from the measured ones, and within 25% four times in five, though small ones can be far off."}, "notes": ["The gradients are for atoms at rest. Vzz is the tensor's principal value of largest size. A coupling is the size of eQVzz/h, for the isotope's tabulated quadrupole moment Q (Stone, IAEA, INDC(NDS)-0833, 2021). A site's number counts its element's sites in the structure's order.", "Spin–orbit coupling is left out, which can move the gradients at and beside In. In our tests it moved some heavy elements' by next to nothing, and Bi's in Bi₂Se₃ by over half."], "caution": "Some of these results are doubtful; see the notes after them.", "structure": {"cell": {"a": 3.667, "c": 7.309}, "sites": [["Nb", "1a", 0, 0, 0], ["Ni", "1c", 0.5, 0.5, 0], ["Ni", "1d", 0.5, 0.5, 0.5], ["Ni", "4i", 0, 0.5, 0.2406], ["In", "1b", 0, 0, 0.5]], "relaxed_in": "r²SCAN", "starting_structure": "a guess, made by putting other elements into a structure that a learned potential had relaxed, and scaling its cell"}, "values": {"sites": {"Nb": {"Vzz_1e21_V_per_m2": 1.91, "asymmetry": 0.0, "isotope": "93Nb", "quadrupole_coupling_size_MHz": 14.8, "highest_NQR_line_MHz": 2.47}, "Ni1": {"Vzz_1e21_V_per_m2": -4.31, "asymmetry": 0.0, "isotope": "61Ni", "quadrupole_coupling_size_MHz": 16.9, "highest_NQR_line_MHz": 8.44}, "Ni2": {"Vzz_1e21_V_per_m2": -2.11, "asymmetry": 0.0, "isotope": "61Ni", "quadrupole_coupling_size_MHz": 8.28, "highest_NQR_line_MHz": 4.14}, "Ni3": {"Vzz_1e21_V_per_m2": -3.55, "asymmetry": 0.38, "isotope": "61Ni", "quadrupole_coupling_size_MHz": 13.9, "highest_NQR_line_MHz": 7.11}, "In": {"Vzz_1e21_V_per_m2": 1.03, "asymmetry": 0.0, "Vzz_axis": "along c", "isotope": "115In", "quadrupole_coupling_size_MHz": 19.2, "highest_NQR_line_MHz": 3.2}}}, "ground_state": {"method": "r²SCAN", "program": "our DFT code", "energy_above_hull_meV_per_atom": 0, "magnetic_order": "none"}, "notes_on_the_results": {"notes": ["By Löwdin's projections, In's p orbital along the axis of Vzz holds 0.91 electrons, and the two across it 0.86 each on average. These counts move charge from anions to cations, so they compare only between sites with like neighbours, and to about 0.03 electron. In our tests an imbalance of under 0.2 electron followed the gradient poorly.", "The gradient at Ni1, Ni2 and Ni3 is less sure than the known error says. In our repeats of gradients over 0.3 × 10²¹ V/m² that passed our other checks, our DFT code's and VASP's sizes differed by over a quarter at 17 of 48 sites of Ni and 12 of 44 of Ir, against 4% of all others.", "At Nb, Ni1, Ni2 and Ni3, a coarser mesh of k-points may change the gradient by up to a quarter, or by 0.04 × 10²¹ V/m² where it is small."]}, "run_times": {"this_property": ["Our DFT code, r²SCAN single point with electric field gradients (8 atoms, 3,872 k-points): 19 s on 16 vCPUs (AMD EPYC).", "Our DFT code, r²SCAN single point with electric field gradients (8 atoms, 1,728 k-points): 28 s on 4 vCPUs (AMD EPYC).", "Our DFT code, r²SCAN single point (8 atoms, 968 k-points): 26 s on 4 vCPUs (Intel Xeon).", "Together these used 8.7 vCPU-minutes."]}}